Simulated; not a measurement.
{"material": "amorphous SiO₂/largely crystalline HfO₂ with an oxide layer of 75% Ag and 25% B", "family": "dipole layers between amorphous silica and largely crystalline hafnia", "design": {"dopant": "B", "codopant": "Ag", "share": 75}, "added_cations_1e14_per_cm2": {"Ag": 5.44, "B": 1.81}, "method": "Learned potentials made this structure. NEP89 quenched the two films, and PET-MAD relaxed them, and then, with every mass set to 25 u, melted the middle of the stack at 5000 K, held it at 3200 K for 4.5 ps, cooled it to 1400 K in 9 ps and then to 100 K, and relaxed it. r²SCAN at 500 eV (PAW, Γ point, dipole correction) then relaxed it for up to 12 steps, towards 0.12 eV/Å. Atoms tagged 0 stayed where the potentials put them, and those tagged 2 moved as one body. The undoped stacks' and crystalline oxides' values were calculated beforehand in the DFT code, with the same PAW files. A threshold shift is the vacuum step of a blank, which is the same stack with a layer of HfO₂, less this stack's.", "check_against_measurements": "This method missed its check: for six elements, differences between mean shifts were 0.32 V off, where 0.25 was allowed and predicting no change gives 0.44. That supports a large change's direction, and not its size. The other quantities are unchecked. No measured shift was compared for Ag. No measured shift was compared for B.", "limits": "There is no silicon channel, gate metal or fixed charge, and the layer was put at the interface by hand. The potentials have no explicit long-range electrostatics. PET-MAD's energies favour large dipoles more than r²SCAN's do, so it probably exaggerates differences between layers. The slab's free faces can set its gap. The melt's height is fixed by an assumed volume for each oxide, which the added thickness mostly repeats.", "note": "This is one small glass. Its step scatters from glass to glass by 0.6 to 1.2 V, depending on the layer, so only the mean of many is a prediction. A state's shares are as the DFT code divides it among the atoms, and another division would give other shares.", "zero_of_the_shifts": "The blank only adds HfO₂ to HfO₂, which should shift nothing, yet its vacuum step lies 0.26 ± 0.05 V from that of the stack with no layer, for an unknown cause. So the zero of these shifts is unsure by about that much, and those from the blank were mostly more negative than the measured ones.", "threshold_shift_of_all_cells_V": {"mean": -0.777, "standard_error": 0.094, "cells": 124, "mean_from_the_stack_with_no_layer": -0.51}, "r2SCAN": {"vacuum_step_hafnia_less_silica_eV": -0.102, "slab_gap_eV": 2.285, "highest_filled_state_shares": {"O": 0.6, "Si": 0.0, "Hf": 0.01, "B": 0.02, "Ag": 0.37}, "lowest_empty_state_shares": {"O": 0.47, "Si": 0.09, "Hf": 0.01, "B": 0.0, "Ag": 0.44}, "threshold_shift_V": -1.822, "largest_force_left_eV_per_angstrom": 0.074, "dopants": {"Ag": {"effective_coordination_number": 2.86, "oxygen_bond_angstrom": 2.317, "share_of_its_oxygens_on_Si": 0.41, "share_of_its_oxygens_on_Hf": 0.71}, "B": {"effective_coordination_number": 2.9, "oxygen_bond_angstrom": 1.375, "share_of_its_oxygens_on_Si": 0.0, "share_of_its_oxygens_on_Hf": 0.83}}, "Si_O_Si_bridges": 44, "oxygens_on_one_Si": 8, "O_O_bonds": 0}, "structure_from_the_learned_potentials": {"cell_angstrom": [10.5, 10.5, 29.0], "elements": "O O O O O Si O Si O O O O Si O Si O Si O Si O O O O Si O Si Si Si O Si O O O Si O Si Si O Si Si O O Si O O Si O Si O O O O O O O Si Si O O O O Si O O O O O O Si O O Si O O O O Hf O Hf Hf Hf Hf O O O O O O O Hf O O O O O O Hf O Hf Hf O O O O O O Hf O O O O Hf O Hf O O O Hf O Hf O O O O Hf O O O O O Hf Hf Hf O O Hf Hf O O Hf O Hf Hf Hf B O O O O B Ag Ag O Ag O Ag Ag Ag", "tags": "11101000101010011001111111101001000111111101001000110011101000000100001011211122222121222121112122121111212211212121222222112212221211111211211211111111111111", "positions_angstrom": [[4.744, 1.407, 10.557], [2.336, 7.549, 9.844], [4.891, 4.524, 14.608], [7.817, 4.798, 8.189], [7.947, 1.481, 11.582], [1.522, 1.25, 6.438], [5.402, 3.393, 7.932], [4.64, 0.647, 6.569], [5.988, 5.588, 12.385], [2.52, 8.545, 5.618], [4.064, 4.018, 10.014], [1.077, 5.396, 6.918], [4.828, 0.074, 9.616], [9.558, 6.74, 8.15], [8.636, 4.002, 7.032], [9.351, 1.036, 9.346], [2.389, 7.055, 11.355], [3.071, 0.876, 6.324], [10.462, 2.067, 8.791], [5.197, 7.659, 13.978], [1.532, 8.054, 12.301], [4.943, 3.18, 12.31], [6.451, 6.392, 15.963], [0.075, 5.205, 11.67], [8.553, 9.487, 10.723], [0.316, 7.832, 13.349], [6.062, 7.856, 15.337], [1.106, 8.886, 6.335], [7.139, 3.751, 13.881], [4.436, 5.568, 5.937], [0.708, 10.421, 5.875], [0.648, 2.931, 9.94], [4.964, 9.688, 5.935], [10.241, 6.297, 6.73], [1.336, 2.779, 5.832], [5.397, 7.088, 12.491], [3.983, 2.752, 11.109], [6.481, 8.061, 11.805], [0.854, 2.426, 11.464], [7.24, 8.524, 10.46], [1.601, 5.623, 11.289], [9.477, 5.274, 10.422], [2.011, 4.146, 6.465], [7.639, 7.095, 9.694], [1.316, 8.785, 7.962], [4.153, 4.334, 8.416], [0.043, 1.006, 11.644], [5.995, 3.208, 6.407], [0.04, 7.7, 5.952], [4.352, 5.691, 7.557], [10.228, 6.271, 12.902], [9.513, 8.771, 13.36], [7.597, 3.036, 6.302], [9.241, 5.176, 6.063], [3.303, 9.977, 9.741], [9.052, 0.563, 10.904], [5.714, 4.239, 13.257], [9.753, 3.099, 7.773], [3.923, 7.023, 11.808], [5.626, 4.54, 5.542], [3.855, 8.33, 7.857], [4.02, 8.399, 6.227], [4.667, 7.1, 5.491], [5.421, 1.825, 5.803], [1.115, 1.322, 7.983], [6.057, 9.523, 9.814], [2.792, 3.655, 7.818], [5.012, 0.698, 8.153], [2.661, 8.774, 8.879], [3.067, 4.83, 5.423], [2.48, 2.391, 11.639], [8.626, 5.834, 9.118], [3.407, 8.011, 18.581], [7.38, 0.154, 17.863], [2.197, 1.949, 23.576], [2.396, 1.051, 16.679], [5.42, 6.876, 17.936], [8.495, 4.315, 16.324], [7.447, 8.347, 23.149], [2.195, 5.76, 22.054], [0.446, 8.348, 23.152], [0.447, 3.096, 23.151], [7.447, 6.874, 21.761], [9.216, 5.052, 19.519], [0.446, 9.598, 21.567], [9.138, 7.512, 16.497], [0.447, 1.625, 21.761], [5.698, 7.202, 23.575], [0.447, 4.348, 21.569], [6.424, 4.23, 15.883], [9.194, 9.641, 23.522], [3.754, 5.606, 17.668], [4.303, 0.766, 18.068], [0.796, 8.091, 14.885], [9.196, 1.949, 23.575], [7.983, 2.916, 18.599], [3.947, 8.346, 23.152], [7.446, 1.624, 21.761], [7.464, 9.564, 19.482], [5.696, 5.76, 22.053], [7.393, 6.435, 18.458], [2.141, 0.004, 19.837], [5.46, 5.722, 19.964], [7.3, 8.901, 15.052], [2.196, 7.2, 23.577], [5.833, 4.486, 17.814], [5.696, 0.511, 22.051], [9.196, 7.2, 23.577], [5.816, 0.347, 19.988], [2.36, 5.41, 19.907], [3.944, 4.346, 21.57], [2.079, 6.456, 18.292], [7.446, 9.597, 21.565], [4.104, 4.237, 19.29], [3.944, 9.596, 21.568], [5.141, 8.386, 16.548], [2.194, 9.642, 23.525], [2.196, 0.511, 22.052], [0.447, 6.874, 21.762], [9.196, 0.512, 22.05], [5.696, 1.951, 23.576], [5.696, 4.392, 23.527], [5.801, 8.44, 19.248], [5.645, 3.031, 19.799], [7.446, 3.096, 23.152], [3.947, 1.624, 21.762], [0.419, 5.41, 17.604], [3.946, 6.873, 21.765], [7.444, 4.347, 21.568], [2.193, 4.391, 23.528], [7.174, 4.592, 19.456], [9.197, 5.761, 22.052], [9.387, 6.829, 18.289], [9.058, 8.346, 19.562], [9.225, 0.36, 19.97], [9.345, 9.089, 15.361], [4.077, 9.693, 19.404], [9.196, 4.39, 23.525], [10.402, 2.012, 17.32], [6.249, 1.731, 18.288], [5.697, 9.642, 23.524], [0.271, 9.714, 19.373], [9.65, 3.746, 17.762], [3.946, 3.096, 23.153], [10.14, 0.825, 16.714], [0.728, 7.879, 18.65], [6.098, 2.287, 16.357], [0.16, 3.684, 12.287], [10.353, 10.105, 17.34], [3.161, 1.508, 17.63], [1.259, 2.947, 19.83], [2.243, 9.625, 15.782], [3.004, 2.728, 18.383], [6.935, 2.712, 10.053], [9.585, 0.67, 15.453], [6.506, 0.408, 15.434], [9.154, 5.489, 14.661], [8.449, 1.871, 13.837]]}, "structure_after_r2SCAN": {"cell_angstrom": [10.5, 10.5, 29.0], "elements": "O O O O O Si O Si O O O O Si O Si O Si O Si O O O O Si O Si Si Si O Si O O O Si O Si Si O Si Si O O Si O O Si O Si O O O O O O O Si Si O O O O Si O O O O O O Si O O Si O O O O Hf O Hf Hf Hf Hf O O O O O O O Hf O O O O O O Hf O Hf Hf O O O O O O Hf O O O O Hf O Hf O O O Hf O Hf O O O O Hf O O O O O Hf Hf Hf O O Hf Hf O O Hf O Hf Hf Hf B O O O O B Ag Ag O Ag O Ag Ag Ag", "tags": "11101000101010011001111111101001000111111101001000110011101000000100001011211122222121222121112122121111212211212121222222112212221211111211211211111111111111", "positions_angstrom": [[4.749, 1.395, 10.535], [2.282, 7.618, 9.909], [4.693, 4.276, 14.591], [7.817, 4.798, 8.189], [7.974, 1.438, 11.646], [1.522, 1.25, 6.438], [5.402, 3.393, 7.932], [4.64, 0.647, 6.569], [5.943, 5.522, 12.482], [2.52, 8.545, 5.618], [4.051, 4.008, 10.007], [1.077, 5.396, 6.918], [4.828, 0.063, 9.611], [9.558, 6.74, 8.15], [8.636, 4.002, 7.032], [9.346, 1.038, 9.358], [2.306, 7.016, 11.39], [3.071, 0.876, 6.324], [10.462, 2.067, 8.791], [5.043, 7.531, 14.007], [1.428, 7.918, 12.417], [4.98, 3.128, 12.251], [6.135, 6.088, 16.019], [0.024, 5.119, 11.672], [8.518, 9.463, 10.751], [0.18, 7.624, 13.425], [5.808, 7.58, 15.444], [1.106, 8.886, 6.335], [7.034, 3.628, 13.976], [4.436, 5.568, 5.937], [0.708, 10.421, 5.875], [0.669, 2.905, 9.939], [4.964, 9.688, 5.935], [10.241, 6.297, 6.73], [1.336, 2.779, 5.832], [5.313, 7.008, 12.518], [3.976, 2.728, 11.087], [6.39, 7.99, 11.81], [0.86, 2.368, 11.459], [7.204, 8.494, 10.503], [1.524, 5.586, 11.247], [9.443, 5.207, 10.402], [2.011, 4.146, 6.465], [7.636, 7.083, 9.713], [1.316, 8.785, 7.962], [4.153, 4.334, 8.416], [0.073, 0.933, 11.608], [5.995, 3.208, 6.407], [0.04, 7.7, 5.952], [4.352, 5.691, 7.557], [10.112, 6.103, 12.922], [9.387, 8.583, 13.445], [7.597, 3.036, 6.302], [9.241, 5.176, 6.063], [3.294, 9.996, 9.71], [9.058, 0.532, 10.916], [5.648, 4.147, 13.311], [9.753, 3.099, 7.773], [3.856, 6.928, 11.796], [5.626, 4.54, 5.542], [3.855, 8.33, 7.857], [4.02, 8.399, 6.227], [4.667, 7.1, 5.491], [5.421, 1.825, 5.803], [1.115, 1.322, 7.983], [6.04, 9.504, 9.83], [2.792, 3.655, 7.818], [5.012, 0.698, 8.153], [2.661, 8.774, 8.879], [3.067, 4.83, 5.423], [2.487, 2.35, 11.629], [8.626, 5.834, 9.118], [2.94, 7.703, 18.576], [6.918, -0.213, 17.959], [1.71, 1.544, 23.677], [1.969, 0.804, 16.694], [4.978, 6.544, 17.994], [8.152, 3.987, 16.45], [6.96, 7.942, 23.25], [1.708, 5.355, 22.155], [-0.041, 7.943, 23.253], [-0.04, 2.691, 23.252], [6.96, 6.469, 21.862], [8.747, 4.707, 19.645], [-0.041, 9.193, 21.668], [8.886, 7.11, 16.542], [-0.04, 1.22, 21.862], [5.211, 6.797, 23.676], [-0.04, 3.943, 21.67], [6.11, 3.915, 15.991], [8.707, 9.236, 23.624], [3.304, 5.273, 17.758], [3.824, 0.415, 18.141], [0.598, 7.739, 14.994], [8.708, 1.544, 23.676], [7.51, 2.577, 18.676], [3.46, 7.942, 23.253], [6.958, 1.219, 21.862], [6.972, 9.191, 19.584], [5.209, 5.355, 22.154], [6.948, 6.106, 18.55], [1.664, -0.366, 19.936], [4.992, 5.356, 20.057], [7.087, 8.594, 15.217], [1.709, 6.795, 23.678], [5.407, 4.215, 17.864], [5.208, 0.106, 22.152], [8.709, 6.795, 23.678], [5.333, -0.012, 20.075], [1.901, 5.067, 19.998], [3.457, 3.941, 21.671], [1.62, 6.107, 18.381], [6.959, 9.192, 21.666], [3.634, 3.904, 19.375], [3.457, 9.192, 21.669], [4.822, 8.078, 16.614], [1.707, 9.237, 23.626], [1.709, 0.106, 22.153], [-0.04, 6.47, 21.863], [8.709, 0.107, 22.151], [5.209, 1.546, 23.677], [5.209, 3.987, 23.628], [5.308, 8.072, 19.348], [5.175, 2.686, 19.829], [6.959, 2.691, 23.253], [3.46, 1.219, 21.863], [-0.015, 5.023, 17.739], [3.459, 6.468, 21.866], [6.957, 3.942, 21.669], [1.706, 3.986, 23.629], [6.706, 4.244, 19.548], [8.71, 5.356, 22.154], [8.939, 6.45, 18.385], [8.566, 7.991, 19.606], [8.738, -0.027, 20.072], [9.125, 8.743, 15.47], [3.594, 9.339, 19.488], [8.709, 3.985, 23.626], [9.974, 1.618, 17.512], [5.788, 1.36, 18.358], [5.21, 9.237, 23.626], [-0.207, 9.334, 19.495], [9.229, 3.364, 17.917], [3.459, 2.691, 23.254], [9.759, 0.464, 16.839], [0.264, 7.48, 18.864], [5.699, 1.977, 16.43], [0.14, 3.599, 12.273], [9.957, 9.711, 17.423], [2.71, 1.197, 17.697], [0.843, 2.529, 19.964], [1.883, 9.356, 15.876], [2.555, 2.398, 18.459], [6.953, 2.768, 10.254], [9.258, 0.346, 15.554], [6.247, 0.125, 15.48], [8.875, 5.406, 14.824], [8.236, 1.666, 13.995]]}, "run_times": ["melt and quench of 2 cells with the learned potential PET-MAD, 64 runs (158 atoms): 3,214 to 6,331 s each on 4 vCPUs (AMD EPYC, Intel Xeon).", "r²SCAN relaxation, 126 runs (158 atoms): 135 to 856 s each on 16 vCPUs (AMD EPYC, Intel Xeon).", "HSE06 single point, 4 runs (158 atoms): 378 to 540 s each on 16 vCPUs (AMD EPYC)."]}